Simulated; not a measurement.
{"formula": "Ba5Ru2O10", "space_group": "P6_3/mmc", "property": "relaxed structure and formation energy", "method": {"name": "r²SCAN", "program": "dft", "known_error": "On oxides and halides in our tests, it missed measured formation enthalpies by 0.07 eV per atom and volumes by 1% on average. Its competing phases and elements may have used one too. Put on one zero, their energies agreed within 0.13 meV per atom in nine of ten, but about one magnetic run in fifty ended in another state."}, "notes": ["A learned potential took the relaxation's first steps, and DFT finished it. No distortion of lower symmetry was looked for, except any that an order of spins or orbitals brings, so the crystal may be unstable against one.", "The hull is built from a list of measured and predicted phases of these elements, in the same method. Most of those were relaxed by a learned potential and then loosely by DFT, which in a few left the potential's cell as it was.", "In our tests the cohesive energies of 22 transition metals missed by 0.4 eV per atom on average, and a compound carries its elements' errors in proportion.", "A label such as Ba1 counts that element's sites, in the structure's order.", "The formation energy is relative to bcc Ba, hcp Ru and O₂ molecules.", "A real form can lie above another if it is made at high pressure or temperature. DFT can also misrank two forms, as r²SCAN puts rutile above anatase, and hcp Co above bcc.", "Its gap is called direct or indirect in the zone of the magnetic cell, which is twice as large as the crystal's primitive cell and folds its bands.", "The calculation leaves out spin–orbit coupling, which is strong on Ru, and can change or remove the moments, and with them the order and any gap.", "r²SCAN can choose the wrong magnetic order, or give one to a crystal that really has none."], "caution": "Some of these results are doubtful; see the notes after them.", "values": {"formation_energy_eV_per_atom": -2.348, "energy_above_hull_meV_per_atom": 9, "cohesive_energy_eV_per_atom": 5.36, "band_gap_eV": 1.28, "gap_is_direct": true, "least_direct_gap_eV": 1.28, "density_g_per_cm3": 6.31, "volume_Å3_per_atom": 16.24, "magnetic_order": "antiferromagnetic", "kind_of_order_is_decided_in_this_method": true, "net_moment_μB_per_formula_unit": 0.0, "dimensions_of_bonding": 3, "is_polar": false, "nearest_neighbours_Å": {"Ru–O": 1.89, "Ba–O": 2.42}, "neighbours": {"Ba1": "12 O (6 at 2.99 and 6 at 3.02 Å) [BaO₁₂ anticuboctahedron]", "Ba2": "10 O (1 at 2.42, 3 at 2.82 and 6 at 3.01 Å)", "Ba3": "9 O (3 at 2.58, 3 at 2.85 and 3 at 3.46 Å) and 1 Ru at 3.38 Å", "Ru": "6 O (3 at 1.89 and 3 at 2.04 Å) [RuO₆ octahedron, angles 80 to 94°]", "O1": "8 Ba (2 at 2.42 and 6 at 3.46 Å, the nearest two 180° apart)", "O2": "2 Ru at 2.04 Å (84° apart) and 4 Ba (2 at 2.82 and 2 at 2.99 Å)", "O3": "1 Ru at 1.89 Å and 5 Ba at 2.58 to 3.02 Å"}, "shortest_distances_of_other_pairs_Å": {"Ru–Ru": 2.74, "Ba–Ba": 3.49}, "lowest_mixture_of_other_formulas": [{"formula": "Ba5Ru3O12", "space_group": "Pnma", "share_of_atoms": 0.588, "formation_energy_eV_per_atom": -2.221, "structure_is_by_analogy": true}, {"formula": "Ba5Ru2O9(O2)", "space_group": "C2/c", "share_of_atoms": 0.265, "formation_energy_eV_per_atom": -2.271, "structure_is_from": "the Materials Project"}, {"formula": "BaO", "space_group": "Fm-3m", "share_of_atoms": 0.147, "formation_energy_eV_per_atom": -2.759, "structure_is_from": "the Materials Project"}], "energy_above_that_mixture_meV_per_atom": -35}, "measured": ["Measured at 293 K: a = 5.958 Å and c = 18.045 Å (European Journal of Solid State and Inorganic Chemistry 31, 289, 1994; COD 4030644). The relaxed volume is 0.5% smaller. In the measured cell, the relaxed fractional coordinates put every atom within 0.05 Å of its measured place.", "Measured: volume 16.32 Å³/atom (293 K, diffraction)."], "structure": {"cell": {"a": 5.969, "c": 17.891}, "sites": [["Ba", "2c", "1/3", "2/3", 0.25], ["Ba", "4e", 0, 0, 0.1355], ["Ba", "4f", "1/3", "2/3", 0.0155], ["Ru", "4f", "1/3", "2/3", 0.6733], ["O", "2a", 0, 0, 0], ["O", "6h", 0.813, 0.626, 0.25], ["O", "12k", 0.4878, 0.9756, 0.6165]], "relaxed_in": "r²SCAN", "before_relaxation": {"source": "a measured one from the Crystallography Open Database", "space_group": "P6_3/mmc", "cell": {"a": 5.958, "c": 18.045}, "sites": [["Ba", "2c", "1/3", "2/3", 0.25], ["Ba", "4e", 0, 0, 0.1382], ["Ba", "4f", "1/3", "2/3", 0.0158], ["Ru", "4f", "1/3", "2/3", 0.6742], ["O", "2a", 0, 0, 0], ["O", "6h", 0.8135, 0.627, 0.25], ["O", "12k", 0.4834, 0.9668, 0.6176]]}}, "notes_on_the_results": {"notes": ["Through its 12 O, Ba1 shares faces with 8 Ba and 6 Ru, and corners with 12 Ba. Through its 10 O, Ba2 shares faces with 10 Ba and 3 Ru, and corners with 7 Ba and 3 Ru. Through its 9 O, Ba3 shares faces with 10 Ba and 1 Ru, and corners with 12 Ba and 3 Ru. Through its 6 O, Ru shares faces with 7 Ba and 1 Ru, and corners with 6 Ba.", "The crystal lies 9 meV per atom above another structure of this formula, one built by analogy with a form of Ba₅Nb₂O₁₀, in space group C222_1. That structure has a formation energy of −2.357 eV per atom and 16.3 Å³ per atom, and is listed with 34 atoms in its primitive cell. On its own mesh of k-points, that structure's gap is 1.4 eV in r²SCAN (a full calculation may find another magnetic order, and a gap that differs by about 1 eV).", "The relaxed crystal is itself among the listed phases, one from the Materials Project, and the Materials Project or the COD lists a sample in its space group.", "Without a U, the gap in r²SCAN of a compound with moments on an open d shell can be several times too narrow."]}, "run_times": {"relaxation_and_ground_state": ["The learned potential PET-MAD, first guess at the structure, which DFT may not use (34 atoms): 12 s on 4 vCPUs (Intel Xeon).", "r²SCAN single point, 9 runs: from 10 s (34 atoms, 50 k-points, light settings) to 1.8 min (68 atoms, 36 k-points, spin-polarised, light settings) on 4 vCPUs, summing to 7.0 min.", "r²SCAN single point, 7 runs (spin-polarised): from 24 s (34 atoms, 192 k-points) to 65 s (68 atoms, 36 k-points, light settings) on 16 vCPUs, summing to 4.5 min.", "r²SCAN single point, 4 runs (68 atoms, spin-polarised): from 4 s to 5 s (both of those: 36 k-points, light settings) on one H100 GPU, summing to 17 s.", "r²SCAN relaxation (34 atoms, 50 k-points, spin-polarised, 7 steps): 45 s on 4 vCPUs (AMD EPYC 9R05).", "r²SCAN relaxation, 2 runs (68 atoms, spin-polarised): 47 s (12 k-points, 7 steps) and 4.5 min (24 k-points, 5 steps) on 16 vCPUs.", "r²SCAN single point with band energies, 2 runs (68 atoms, 40 k-points, spin-polarised): 38 s (bands at 4 k-points) and 3.0 min (bands at 39 k-points) on 16 vCPUs.", "Together these used 4.1 vCPU-hours and 17 s of an H100."]}}